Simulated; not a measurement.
{"formula": "Mn3ZnCN", "space_group": "P-3m1", "property": "relaxed structure and formation energy", "method": {"name": "r²SCAN", "program": "dft", "known_error": "On magnetic metals in our tests, it missed measured formation enthalpies by 0.08 eV per atom and volumes by 2% on average. Its competing phases and elements may have used any of our builds. Put on one zero, their energies agreed within 0.13 meV per atom in nine of ten, but about one magnetic run in fifty ended in another state."}, "notes": ["A learned potential took the relaxation's first steps, and DFT finished it. No distortion of lower symmetry was looked for, except any that an order of spins or orbitals brings, so the crystal may be unstable against one.", "The hull is built from a list of measured and predicted phases of these elements, in the same method. Most of those were relaxed by a learned potential and then loosely by DFT, which in a few left the potential's cell as it was.", "In our tests the cohesive energies of 22 transition metals missed by 0.4 eV per atom on average, and a compound carries its elements' errors in proportion.", "The states at the Fermi level are averaged over about 0.1 eV.", "A label such as Mn1 counts that element's sites, in the structure's order.", "Our list of phases has no other structure of this formula, so none was compared.", "r²SCAN can give a metal moments that are too large, or that the real one lacks, and can choose the wrong order.", "r²SCAN's large moments on Mn made several metals' volumes over 5% too large in our tests."], "values": {"formation_energy_eV_per_atom": -0.235, "energy_above_hull_meV_per_atom": 70, "cohesive_energy_eV_per_atom": 4.16, "band_gap_eV": 0.0, "states_at_fermi_level_per_eV_per_atom": 0.32, "unenhanced_sommerfeld_coefficient_mJ_per_K2_per_mol_of_atoms": 0.75, "density_g_per_cm3": 6.61, "volume_Å3_per_atom": 10.73, "magnetic_order": "antiferromagnetic", "kind_of_order_is_decided_in_this_method": true, "net_moment_μB_per_formula_unit": 0.0, "dimensions_of_bonding": 3, "is_polar": false, "nearest_neighbours_Å": {"Mn–C": 1.96, "Mn–N": 2.03, "Mn–Zn": 2.68}, "neighbours": {"Mn1": "6 C at 2.09 Å and 12 Mn (6 at 2.83 and 6 at 2.89 Å) [MnC₆ octahedron]", "Mn2": "6 N at 2.07 Å and 12 Mn (6 at 2.89 and 6 at 2.90 Å) [MnN₆ octahedron]", "Mn3": "3 C at 1.96 Å, 3 Zn at 2.68 Å and 9 Mn (3 at 2.83 and 6 at 2.89 Å)", "Mn4": "3 N at 2.03 Å, 3 Zn at 2.71 Å and 9 Mn (6 at 2.89 and 3 at 2.90 Å)", "Zn": "6 Mn (3 at 2.68 and 3 at 2.71 Å) and 6 Zn at 2.89 Å [anticuboctahedron]", "C": "6 Mn (3 at 1.96 and 3 at 2.09 Å) [CMn₆ octahedron, angles 88 to 95°]", "N": "6 Mn (3 at 2.03 and 3 at 2.07 Å) [NMn₆ octahedron]"}, "lowest_mixture_of_other_formulas": [{"formula": "Mn6Zn2CN", "space_group": "P4/mmm", "share_of_atoms": 0.507, "formation_energy_eV_per_atom": -0.251, "structure_is_from": "the Materials Project"}, {"formula": "Mn3N2", "space_group": "I4/mmm", "share_of_atoms": 0.29, "formation_energy_eV_per_atom": -0.585, "structure_is_from": "the Materials Project"}, {"formula": "C", "share_of_atoms": 0.116}, {"formula": "MnZn3", "space_group": "Pm-3m", "share_of_atoms": 0.087, "formation_energy_eV_per_atom": -0.101, "structure_is_from": "the Materials Project"}], "energy_above_that_mixture_meV_per_atom": 70}, "structure": {"cell": {"a": 2.893, "c": 17.762}, "sites": [["Mn", "1a", 0, 0, 0], ["Mn", "1b", 0, 0, 0.5], ["Mn", "2d", "1/3", "2/3", 0.1284], ["Mn", "2d", "1/3", "2/3", 0.3665], ["Zn", "2c", 0, 0, 0.2464], ["C", "2d", "1/3", "2/3", 0.9296], ["N", "2d", "1/3", "2/3", 0.5688]], "relaxed_in": "r²SCAN", "before_relaxation": {"source": "a calculated one from the Open Quantum Materials Database", "space_group": "P-3m1", "cell": {"a": 2.848, "c": 17.386}, "sites": [["Mn", "1a", 0, 0, 0], ["Mn", "1b", 0, 0, 0.5], ["Mn", "2d", "1/3", "2/3", 0.1265], ["Mn", "2d", "1/3", "2/3", 0.3705], ["Zn", "2c", 0, 0, 0.2491], ["C", "2d", "1/3", "2/3", 0.9287], ["N", "2d", "1/3", "2/3", 0.5713]]}}, "notes_on_the_results": {"notes": ["Through its 0 to 6 C and 0 to 6 N, each Mn shares edges with 3 to 12 Mn, and corners with 6 to 9 Mn (Mn–C/N–Mn 91 to 178°). That count leaves out Zn.", "The formation energy is relative to antiferromagnetic δ-Mn (lower in r²SCAN than its usual form), hcp Zn, graphite and N₂ molecules.", "In its magnetic order, a distortion strains the crystal by up to 2.2% and shifts atoms by up to 0.05 Å, which is averaged out in the structure that is given. Before that averaging, Mn4 has 3 N (1 at 1.97 and 2 at 2.05 Å); Mn2 has 6 N (2 at 2.02 and 4 at 2.09 Å)."]}, "run_times": {"relaxation_and_ground_state": ["The learned potential PET-OMat, first guess at the structure, which DFT may not use (12 atoms): 10 s on 4 vCPUs (AMD EPYC).", "r²SCAN single point, 19 runs (12 atoms, spin-polarised): from 12 s to 24 s (both of those: 441 k-points, light settings) on 4 vCPUs (AMD EPYC), summing to 5.8 min.", "r²SCAN single point, 18 runs (spin-polarised): from 5 s (12 atoms, 441 k-points, light settings) to 58 s (24 atoms, 336 k-points) on 16 vCPUs, summing to 4.8 min.", "r²SCAN relaxation, 3 runs (spin-polarised): from 20 s (12 atoms, 441 k-points, 11 steps) to 31 s (24 atoms, 168 k-points, 8 steps) on 16 vCPUs (AMD EPYC), summing to 81 s.", "r²SCAN single point with band energies (24 atoms, 336 k-points, bands at 257 k-points, spin-polarised): 80 s on 16 vCPUs (AMD EPYC).", "Together these used 2.4 vCPU-hours."]}}